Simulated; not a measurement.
{"formula": "FrAuS2", "space_group": "Cmcm", "property": "refractive index and optical absorption", "method": {"name": "r²SCAN+rVV10 by independent particles, moved to HSE06's gap, without excitons, local fields, phonons or spin–orbit coupling", "program": "dft", "known_error": "In our tests on 54 crystals with direct gaps over 1.2 eV, it missed the refractive index measured below the gap by 3% on average, while Abbe numbers were about a quarter too high, and absorption near the edge was often only half the measured."}, "notes": ["If p, d or f levels of Au form a band edge, spin–orbit coupling mixes them, which can brighten a weak or forbidden transition, though not one that parity forbids, and can shrink the spread between polarisations.", "The onsets share the error of HSE06's gap. In our tests on 150 semiconductors to which it gave 1 to 4 eV, HSE06 missed the measured gap by 0.3 eV on average, and was up to about 1 eV too narrow in ionic ones.", "Coordinates of k are in the reciprocal axes of the conventional cell.", "The remaining notes are on the crystal's structure and ground state.", "Nearly all the compounds of Fr from which the hull is built are copies of like elements' compounds, so a missing competing phase is likelier than usual.", "The gap in r²SCAN+rVV10 is typically 20 to 30% too narrow, by our tests."], "values": {"refractive_index_at_long_wavelengths": 2.14, "electronic_permittivity": 4.6, "refractive_index_at_589_nm": 2.33, "refractive_index_at_589_nm_by_polarisation": {"along a": 1.79, "along b": 2.32, "along c": 2.77}, "birefringence_at_long_wavelengths": 0.726, "birefringence_at_589_nm": 0.984, "abbe_number": null, "onset_of_direct_absorption_at_1_per_μm_eV": 2.72, "onset_above_band_gap_eV": 0.66, "onset_of_direct_absorption_at_10_per_μm_eV": 3.31, "direct_absorption_at_589_nm_per_μm": 0, "efficiency_of_an_ideal_solar_cell_0.5_μm_thick_by_direct_absorption_percent": 7.4}, "structure": {"cell": {"a": 6.309, "b": 13.796, "c": 7.014}, "sites": [["Fr", "4c", 0, 0.1636, 0.25], ["Au", "4c", 0, 0.4983, 0.25], ["S", "8f", 0, 0.3861, 0.5024]], "relaxed_in": "r²SCAN+rVV10", "starting_structure": "a guess, made by putting other elements into another crystal's structure, with its cell estimated from like compounds, by learned potentials and a fit to DFT's volumes"}, "ground_state": {"method": "r²SCAN+rVV10", "program": "dft", "energy_above_hull_meV_per_atom": 39, "magnetic_order": "none"}, "notes_on_the_results": {"notes": ["Every transition is moved up by 0.79 eV, which makes the least direct gap 2.41 eV, as in HSE06. The band gap in HSE06 is 2.06 eV, and without phonons nothing is absorbed between the two.", "The transition across r²SCAN+rVV10's least direct gap, at a point near k = (0, 1, 0.42), is weak: its Kane energy 2|p|²/m is 0.07 eV, as a mean over polarisations (0.22 along a, 0.00 along b and 0.00 along c). That is summed over the 2 transitions within about 0.03 eV of the lowest. The first transition at that point whose mean Kane energy is 1 eV or more lies 0.89 eV higher.", "Direct absorption that is under 1 per μm, but can still matter in a thick piece, begins at the least direct gap of 2.41 eV.", "Some polarisation reaches 1 per μm at 2.43 eV, and at 2.75 eV all of them do, a spread of 0.32 eV. By axis, it is first reached at 2.43 eV along a, 2.75 eV along b and 2.70 eV along c. In between, the strongest absorption falls back to 1.0 per μm, at 2.70 eV.", "Up to 9 eV, the mean ε₂, smoothed by 0.1 eV, has peaks of 8.7 at 3.5 eV, 3.2 at 5.7 eV and 5.2 at 7.9 eV.", "The mean index rises by 0.1964 from 656 to 486 nm, for an Abbe number of 6.8, which doesn't count, since the crystal absorbs at or near those wavelengths.", "Sunlight (AM1.5G) offers 13.4 mA/cm² above the band gap of 2.06 eV, of which a film 500 nm thick on a mirror, with no reflection at its front, absorbs 4.7 by direct transitions. With only the radiative loss of a perfect absorber with that gap, a film's efficiency would be 7.4%. With so indirect a gap a real film also absorbs with a phonon's help, as silicon does, and could be far more efficient."]}, "run_times": {"this_property": ["HSE06 single point with band energies (8 atoms, 48 k-points, bands at 4 k-points): 29 s on 16 vCPUs (Intel Xeon).", "r²SCAN+rVV10 single point with independent-particle optics, 2 runs (8 atoms, 48 k-points): 40 s (1 k-point for the optics, 18 empty bands) and 3.9 min (52 empty bands, k·p interpolation between the k-points) on 4 vCPUs (Intel Xeon).", "Together these used 26 vCPU-minutes."]}}